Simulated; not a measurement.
{"formula": "Li4SrIn8", "space_group": "I4/mmm", "property": "Bader charges", "method": {"name": "r²SCAN, with Bader's analysis of the density", "program": "our DFT code", "known_error": "In our tests on over 100 crystals, our DFT code's and VASP's mean charges of an element differed by 0.01 e in the median, and by about 0.3 e at most, in perchlorates, where our DFT code's match a calculation with all the electrons."}, "notes": ["Sites are numbered by element in the order of the structure's list, and are given only where an element's atoms differ by 0.05 e or more.", "A Bader charge is not an oxidation state: in a salt it's usually smaller, and in an alloy it also counts how the atoms share the space.", "Our own script averages the atoms' charges, and gives any maximum of the density on a bond between two like atoms of a non-metal or metalloid to those atoms.", "Electrons between the atoms, as in an electride, count as an atom's unless the density has a maximum there."], "structure": {"cell": {"a": 9.946, "c": 5.958}, "sites": [["Li", "8f", 0.25, 0.25, 0.25], ["Sr", "2a", 0, 0, 0], ["In", "8i", 0.3441, 0, 0], ["In", "8j", 0.2746, 0.5, 0]], "relaxed_in": "r²SCAN", "starting_structure": "a calculated one from the Alexandria database"}, "values": {"mean_charges_e": {"Li": 0.85, "Sr": 1.33, "In": -0.59}, "charges_of_unlike_sites_e": {"In1": -0.56, "In2": -0.62}, "mean_basin_volumes_Å3": {"Li": 3.8, "Sr": 21.3, "In": 32.3}}, "ground_state": {"method": "r²SCAN", "program": "our DFT code", "energy_above_hull_meV_per_atom": 34, "magnetic_order": "none"}, "run_times": {"this_property": ["Our DFT code, r²SCAN single point with Bader charges (13 atoms, 320 k-points): 41 s on 4 vCPUs (Intel Xeon)."]}}